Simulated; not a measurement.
{"formula": "BaVF4", "space_group": "Cmcm", "property": "magnetic ground state among collinear orders", "method": {"name": "r²SCAN+U (U = 1 eV on V)", "program": "dft", "known_error": "On oxides and halides with a U in our tests, it told rightly whether a magnet has a net moment or is an antiferromagnet in 158 of 184, missed measured ordered moments by 0.3 μB on average, and gave an order to 10 of 11 that really have none. Its competing phases and elements may have used one too. Put on one zero, their energies agreed within 0.13 meV per atom in nine of ten, but about one magnetic run in fifty ended in another state."}, "notes": ["The moments are spins alone, and a site's is that within a sphere whose radius is about 0.4 of its atom's shortest bond.", "In our tests on five chlorides and bromides, the gap in r²SCAN with a U was up to 1.5 eV too narrow. We have tested no fluoride, whose gap may be several eV too narrow."], "caution": "Some of these results are doubtful; see the notes after them.", "structure": {"cell": {"a": 4.235, "b": 14.64, "c": 5.887}, "sites": [["Ba", "4c", 0, 0.3518, 0.25], ["V", "4c", 0, 0.0956, 0.25], ["F", "4a", 0, 0, 0], ["F", "4c", 0, 0.5924, 0.25], ["F", "8f", 0, 0.1912, 0.5033]], "relaxed_in": "r²SCAN+U (U = 1 eV on V)", "starting_structure": "a calculated one from the Alexandria database"}, "values": {"magnetic_order": "antiferromagnetic", "kind_of_order_is_decided_in_this_method": true, "net_moment_μB_per_formula_unit": 0.0, "site_moments_μB": {"V": [2.22, -2.22]}, "list_of_orders": [{"order": "the ground state's order (spins opposed in all of the V–V pairs at 4.07 Å, all at 4.24 Å and half at 5.79 Å)", "energy_meV_per_magnetic_atom": -22}, {"order": "spins opposed in half of the V–V pairs at 4.07 Å, all at 4.24 Å and half at 5.79 Å", "energy_meV_per_magnetic_atom": -15.4}, {"order": "spins opposed in all of the V–V pairs at 4.07 Å, none at 4.24 Å and none at 5.79 Å", "energy_meV_per_magnetic_atom": -14.1}, {"order": "spins opposed in all of the V–V pairs at 4.07 Å, none at 4.24 Å and all at 5.79 Å", "energy_meV_per_magnetic_atom": -14.1}, {"order": "parallel spins", "energy_meV_per_magnetic_atom": 0}]}, "ground_state": {"method": "r²SCAN+U", "program": "dft", "energy_above_hull_meV_per_atom": 21}, "notes_on_the_results": {"notes": ["By their coarse meshes of k-points, the list's energies can be several meV off.", "The crystal lies 21 meV per atom above another structure of this formula, one built by analogy in space group Cmc2_1.", "Spins are opposed in all of the V–V pairs at 4.06 Å and in all at 4.23 Å. The spins form alternating (112) layers, 2.4 Å apart. The pairs that F bridges at over 140° are V–F–V at 4.06 Å (180°) and 4.23 Å (178°), all opposed.", "This is the lowest state found from nine collinear starts. The list's distances and energies, per V, are from rougher runs with fewer k-points, on the structure relaxed from parallel spins. With the two compared states relaxed and with the full k-points, this state lies 23 meV per V below parallel spins. The list leaves out further states, from −8.2 up."]}}